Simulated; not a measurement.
{"formula": "Cd5TeS4", "space_group": "I-4m2", "property": "electric field gradients and quadrupole couplings", "method": {"name": "r²SCAN+rVV10", "program": "dft", "known_error": "In our tests on 74 crystals, 83 quadrupole couplings of various elements lay typically 10% from the measured ones, and within 25% four times in five, though small ones can be far off."}, "notes": ["The gradients are for atoms at rest. Vzz is the tensor's principal value of largest size. A coupling is the size of eQVzz/h, for the isotope's tabulated quadrupole moment Q (Stone, IAEA, INDC(NDS)-0833, 2021). A site's number counts its element's sites in the structure's order.", "Spin–orbit coupling is left out, which can move the gradients at and beside Te. In our tests it moved some heavy elements' by next to nothing, and Bi's in Bi₂Se₃ by over half.", "The remaining notes are on the crystal's structure and ground state.", "Without spin–orbit coupling, a narrow gap in r²SCAN+rVV10 of a compound of Sb, Te, Hg or Tl can be too wide as well as too narrow.", "With spin–orbit coupling a gap in r²SCAN+rVV10 is usually too narrow, so it needn't be nearer the real one than the gap without."], "caution": "The crystal's structure or ground state is in some doubt; see the notes after the results.", "values": {"sites": {"Cd1": {"Vzz_1e21_V_per_m2": 2.58, "asymmetry": 0.0}, "Cd2": {"Vzz_1e21_V_per_m2": 2.36, "asymmetry": 0.23}, "Cd3": {"Vzz_1e21_V_per_m2": 2.6, "asymmetry": 0.07}, "Te": {"Vzz_1e21_V_per_m2": 15.2, "asymmetry": 0.0}, "S1": {"Vzz_1e21_V_per_m2": -1.26, "asymmetry": 0.01, "Vzz_axis": "along c", "isotope": "33S", "quadrupole_coupling_size_MHz": 2.11, "highest_NQR_line_MHz": 1.05}, "S2": {"Vzz_1e21_V_per_m2": -1.68, "asymmetry": 0.34, "Vzz_axis": "along c", "isotope": "33S", "quadrupole_coupling_size_MHz": 2.82, "highest_NQR_line_MHz": 1.43}}}, "structure": {"cell": {"a": 4.256, "c": 29.538}, "sites": [["Cd", "2a", 0, 0, 0], ["Cd", "4e", 0, 0, 0.1896], ["Cd", "4e", 0, 0, 0.4056], ["Te", "2c", 0, 0.5, 0.25], ["S", "4f", 0, 0.5, 0.0472], ["S", "4f", 0, 0.5, 0.6418]], "relaxed_in": "r²SCAN+rVV10", "starting_structure": "a calculated one from the Materials Project"}, "ground_state": {"method": "r²SCAN+rVV10", "program": "dft", "energy_above_hull_meV_per_atom": 23, "magnetic_order": "none"}, "notes_on_the_results": {"notes": ["By Löwdin's projections, S1's p orbital along the axis of Vzz holds 1.76 electrons, and the two across it 1.74 each on average; S2's p orbital along the axis of Vzz holds 1.76 electrons, and the two across it 1.74 each on average. These counts move charge from anions to cations, so they compare only between sites with like neighbours, and to about 0.03 electron. In our tests an imbalance of under 0.2 electron followed the gradient poorly.", "The remaining notes are on the crystal's structure and ground state.", "Learned potentials relaxed some other structures of this formula and put them higher, and DFT didn't calculate them, so one may still be lower."]}, "run_times": {"this_property": ["r²SCAN+rVV10 single point with electric field gradients (10 atoms, 144 k-points): 22 s on 4 vCPUs (AMD EPYC).", "r²SCAN+rVV10 single point (10 atoms, 144 k-points): 30 s on 4 vCPUs (AMD EPYC).", "Together these used 3.5 vCPU-minutes."]}}